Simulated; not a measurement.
{"formula": "TiPtP", "space_group": "Pnma", "property": "plasma frequency and Fermi velocity", "method": {"name": "r²SCAN", "program": "The DFT code and BoltzTraP2 26.3.1", "known_error": "In our tests on 28 metals, its plasma frequencies missed the measured ones by 13% in the median and were mostly too high, most of all in the magnets Fe and FeSn, at 1.7 and 2.6 times the measured."}, "notes": ["BoltzTraP2 interpolated the bands from 1220 irreducible k-points. The sums over the Fermi surface are at 300 K, without spin–orbit coupling. The plasma frequency is Drude's, unscreened. All electrons are taken to have one mean free path λ, which isn't calculated. Correlations that make electrons heavier are left out.", "These are the figures of the magnetic order that is given, and can change much with that order.", "The remaining notes are on the crystal's structure and ground state.", "r²SCAN can give a metal moments that are too large, or that the real one lacks, and can choose the wrong order."], "caution": "Some of these results are doubtful; see the notes after them.", "structure": {"cell": {"a": 6.299, "b": 3.841, "c": 7.204}, "sites": [["Ti", "4c", 0.0323, 0.25, 0.1698], ["Pt", "4c", 0.1481, 0.25, 0.5676], ["P", "4c", 0.244, 0.25, 0.8813]], "relaxed_in": "r²SCAN", "starting_structure": "a calculated one from the Alexandria database"}, "values": {"plasma_frequency_eV": 1.05, "rms_fermi_velocity_1e5_m_per_s": 1.78, "resistivity_times_mean_free_path_1e-16_ohm_m2": 87.7, "lowest_plasma_frequency_eV": 0.77, "highest_plasma_frequency_eV": 1.31, "resistivity_times_mean_free_path_along_best_axis_1e-16_ohm_m2": 61.2, "resistivity_times_mean_free_path_along_worst_axis_1e-16_ohm_m2": 147}, "ground_state": {"method": "r²SCAN", "program": "dft", "energy_above_hull_meV_per_atom": 96, "magnetic_order": "antiferromagnetic", "kind_of_order_is_decided_in_this_method": false}, "notes_on_the_results": {"notes": ["The plasma frequency is 1.31 eV along a, 1.01 along b and 0.77 along c, with a root mean square of 1.05. On their own k-mesh, these sums have 0.19 states per eV and atom at the Fermi level.", "The resistivity times λ is 61.2 × 10⁻¹⁶ Ω m² along a, 90.6 along b and 147 along c, with a harmonic mean of 87.7.", "In this method it has few carriers, whose number rests on a slight overlap of the bands, so these figures are only rough.", "The remaining notes are on the crystal's structure and ground state.", "The magnetic order is undecided, since the lowest states are too close to rank with confidence.", "In its magnetic order, a distortion shifts atoms by up to 0.01 Å, which is averaged out in the structure that is given."]}, "run_times": {"this_property": ["r²SCAN single point with band energies, 9 runs (24 atoms, 264 k-points, spin-polarised): from 78 s (bands at 407 k-points) to 4.7 min (bands at 320 k-points) on 16 vCPUs, summing to 24 min.", "BoltzTraP2, band interpolation and Boltzmann transport, 4 runs (24 atoms, 18 bands): from 5 s (174 irreducible k-points) to 8 s (1,220 irreducible k-points) on 4 vCPUs (AMD EPYC), summing to 24 s.", "Together these used 6.4 vCPU-hours."]}}